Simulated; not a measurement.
{"formula": "CaNb2O6", "space_group": "Pbcn", "property": "a U for most anions' p and metals' d shells, and the gap", "method": {"name": "ACBN0, starting from the crystal as relaxed in r²SCAN", "program": "Octopus 16.4; Quantum ESPRESSO 7.5", "run_in": "PBEsol+U by ACBN0", "as_run": ["Octopus calculated a U, less its J, for each shell below, from its own orbitals and occupations by ACBN0, self-consistently in PBEsol, without spin or spin–orbit coupling and with no atom moved."], "by_quantity": ["band gap: PBEsol with ACBN0's U's"], "in_general": "ACBN0 gives most anions' p shells and most metals' filled or filling d shells a U, from their Hartree–Fock energy, self-consistently in PBEsol without spin–orbit coupling. Its orbitals aren't orthogonalised, which can change gaps by 1 eV. A magnet starts from its ground state's order, and its orbitals' states aren't searched. On 67 crystals, four magnetic, our tests missed measured gaps by 0.5 eV on average, and by up to 2.4. Octopus calculates the U's and the bands, and Quantum ESPRESSO checks the gap with the same U's. Our own scripts read the gaps from them."}, "notes": ["Octopus calculated a U, less its J, for each shell below, from its own orbitals and occupations by ACBN0, self-consistently in PBEsol, without spin or spin–orbit coupling and with no atom moved.", "The band edges were sought on the k-mesh, and at the ground state's own edges and nearest valleys."], "structure": {"cell": {"a": 15.001, "b": 5.784, "c": 5.218}, "sites": [["Ca", "4c", 0, 0.2221, 0.25], ["Nb", "8d", 0.1651, 0.3138, 0.7009], ["O", "8d", 0.0884, 0.0986, 0.5954], ["O", "8d", 0.0997, 0.4304, 0.9916], ["O", "8d", 0.243, 0.3599, 0.3766]], "relaxed_in": "r²SCAN", "starting_structure": "a measured one from the Crystallography Open Database"}, "values": {"band_gap_by_ACBN0_in_eV": 4.95, "mean_U_of_the_most_electronegative_anion's_p_shell_by_ACBN0_in_eV": 8.2}, "notes_on_the_results": {"notes": ["Hubbard U: Nb 4d 0.78, O1 2p 7.85, O2 2p 8.11 and O3 2p 8.52 eV. No other shell gets one. A state counts towards a U by its share on that shell, so the U is smaller, often by half, where the shell's band mixes with another.", "Band gap: those U's give 4.95 eV (Quantum ESPRESSO, which checks it, gives 5.00 eV). It is direct. In plain PBEsol, on the same structure, the gap is 3.76 eV."]}, "run_times": {"this_calculation": ["Octopus, PBEsol ACBN0 self-consistent DFT+U ground state with a second run without U (36 atoms, 32 k-points, 32×34×88 real-space grid): 4.5 h on 32 vCPUs (Intel Xeon)."]}}